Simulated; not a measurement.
{"formula": "TlAgZn2Cl6", "space_group": "C2/c", "property": "electric field gradients and quadrupole couplings", "method": {"name": "r²SCAN+rVV10", "program": "dft", "known_error": "In our tests on 74 crystals, 83 quadrupole couplings of various elements lay typically 10% from the measured ones, and within 25% four times in five, though small ones can be far off."}, "notes": ["The gradients are for atoms at rest. Vzz is the tensor's principal value of largest size. A coupling is the size of eQVzz/h, for the isotope's tabulated quadrupole moment Q (Stone, IAEA, INDC(NDS)-0833, 2021). A site's number counts its element's sites in the structure's order.", "Spin–orbit coupling is left out, which can move the gradients at and beside Tl. In our tests it moved some heavy elements' by next to nothing, and Bi's in Bi₂Se₃ by over half.", "We haven't compared a gradient at Tl with measurement, so the known error doesn't cover it.", "The remaining notes are on the crystal's structure and ground state.", "r²SCAN+rVV10 puts Cu's and Ag's filled d levels too high, so such a compound's gap is typically 1 to 2 eV too narrow, and can close."], "caution": "The crystal's structure or ground state is in some doubt; see the notes after the results.", "values": {"sites": {"Tl": {"Vzz_1e21_V_per_m2": 7.13, "asymmetry": 0.54}, "Ag": {"Vzz_1e21_V_per_m2": -11.6, "asymmetry": 0.09}, "Zn": {"Vzz_1e21_V_per_m2": 2.89, "asymmetry": 0.58, "isotope": "67Zn", "quadrupole_coupling_size_MHz": 8.53, "highest_NQR_line_MHz": 2.42}, "Cl1": {"Vzz_1e21_V_per_m2": 12.5, "asymmetry": 0.79, "Vzz_axis": "at 14° to its shortest bond (to Zn)", "isotope": "35Cl", "quadrupole_coupling_size_MHz": 24.6, "highest_NQR_line_MHz": 13.5}, "Cl2": {"Vzz_1e21_V_per_m2": 10.4, "asymmetry": 0.15, "Vzz_axis": "towards a neighbouring Zn", "isotope": "35Cl", "quadrupole_coupling_size_MHz": 20.6, "highest_NQR_line_MHz": 10.3}, "Cl3": {"Vzz_1e21_V_per_m2": -11.5, "asymmetry": 0.58, "Vzz_axis": "at 90° to its shortest bond (to Zn)", "isotope": "35Cl", "quadrupole_coupling_size_MHz": 22.7, "highest_NQR_line_MHz": 12.0}}}, "structure": {"cell": {"a": 12.748, "b": 13.588, "c": 6.247, "beta": 97.7}, "sites": [["Tl", "4e", 0, 0.1011, 0.25], ["Ag", "4e", 0, 0.7162, 0.25], ["Zn", "8f", 0.195, 0.4205, 0.2594], ["Cl", "8f", 0.1181, 0.286, 0.1044], ["Cl", "8f", 0.1298, 0.0972, 0.7191], ["Cl", "8f", 0.1414, 0.4326, 0.598]], "relaxed_in": "r²SCAN+rVV10", "starting_structure": "a calculated one from the Alexandria database"}, "ground_state": {"method": "r²SCAN+rVV10", "program": "dft", "energy_above_hull_meV_per_atom": 41, "magnetic_order": "none"}, "notes_on_the_results": {"notes": ["By Löwdin's projections, Cl1's p orbital along the axis of Vzz holds 1.77 electrons, and the two across it 1.92 each on average; Cl2's p orbital along the axis of Vzz holds 1.79 electrons, and the two across it 1.90 each on average; Cl3's p orbital along the axis of Vzz holds 1.98 electrons, and the two across it 1.84 each on average. These counts move charge from anions to cations, so they compare only between sites with like neighbours, and to about 0.03 electron. In our tests an imbalance of under 0.2 electron followed the gradient poorly.", "The remaining notes are on the crystal's structure and ground state.", "The crystal's relaxation moved far from the starting structure."]}, "run_times": {"this_property": ["r²SCAN+rVV10 single point with electric field gradients (20 atoms, 80 k-points): 17 s on 16 vCPUs (Intel Xeon).", "r²SCAN+rVV10 single point (20 atoms, 80 k-points): 23 s on 16 vCPUs (Intel Xeon).", "Together these used 11 vCPU-minutes."]}}